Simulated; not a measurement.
{"formula": "CsTbS2", "space_group": "P6_3/mmc", "property": "Seebeck coefficient against doping and temperature", "of": {"carriers": "electrons"}, "method": {"name": "Boltzmann equation at a constant relaxation time, on HSE06's bands without spin–orbit coupling, as our own script fitted them to its levels and r²SCAN's", "program": "Our DFT code and BoltzTraP2 26.3.1", "known_error": "In our only tests with gaps over 1 eV in r²SCAN, on three oxides and TiCoSb, whose gaps reach 2.2 eV, it fell short of all 14 measured coefficients, typically by a third. Those tests were with spin–orbit coupling. Our checks add no k-points between the lines that a note describes, so a value can occasionally be off by several times what they show, above all where many bands cross near an edge, as in a supercell."}, "notes": ["Each mass is that of one parabolic band with as many electrons and the same conductivity or Seebeck coefficient.", "The values without an axis are for grains of all orientations side by side.", "While one sign of carrier conducts, the coefficient depends on how the relaxation time changes with energy, and not on its length. The second set of values has scattering in proportion to the density of states, which in doped crystals missed measurements by more, nearly always falling short, and sometimes had the wrong sign.", "The highest power factor is sought among the dopings of 10¹⁷ to 10²¹ per cm³ that give the coefficient the carriers' own sign, and leave the Fermi level within 0.5 eV of the gap.", "Doping only moves the Fermi level in the static crystal's bands, which is crude at 10²¹ per cm³. Phonon drag and polarons are left out, and whether the crystal can be so doped or so heated isn't calculated.", "The remaining notes are on the crystal's structure and ground state.", "Tb is calculated as trivalent, with its 4f electrons held in the core, so their moment and levels are left out. Its PAW file is pslibrary's, regenerated with an added f projector that was set by agreement with VASP.", "The gap in r²SCAN+rVV10 is usually too narrow, but the 4f levels that are left out, above all Pr's and Tb's, can really lie inside a wide gap, and make the real one narrower still."], "caution": "Some of these results are doubtful; see the notes after them.", "values": {"net_doping_per_cm3": [1e+18, 1e+19, 1e+20, 1e+21], "seebeck_coefficient_microvolt_per_K": {"300 K": [-509, -313, -135, -36], "600 K": [-601, -403, -213, -69], "900 K": [-655, -457, -263, -100]}, "seebeck_coefficient_with_scattering_by_density_of_states_microvolt_per_K": {"300 K": [-464, -269, -100, -20], "600 K": [-552, -355, -169, -40], "900 K": [-604, -406, -214, -61]}, "seebeck_coefficient_by_axis_microvolt_per_K": {"a": {"300 K": [-509, -313, -135, -37], "600 K": [-601, -403, -213, -73], "900 K": [-657, -459, -265, -106]}, "c": {"300 K": [-508, -312, -134, -32], "600 K": [-600, -402, -212, -60], "900 K": [-650, -452, -257, -83]}}, "conductivity_over_relaxation_time_1e18_per_ohm_m_s": {"300 K": [0.058, 0.58, 5.7, 53], "600 K": [0.057, 0.56, 5.6, 52], "900 K": [0.055, 0.55, 5.5, 51]}, "conductivity_over_relaxation_time_by_axis_1e18_per_ohm_m_s": {"a": {"300 K": [0.061, 0.61, 6.0, 56], "600 K": [0.06, 0.6, 5.9, 56], "900 K": [0.058, 0.58, 5.8, 56]}, "c": {"300 K": [0.051, 0.51, 5.1, 46], "600 K": [0.05, 0.5, 4.9, 44], "900 K": [0.048, 0.48, 4.8, 42]}}, "fermi_level_above_the_conduction_band_bottom_eV": {"300 K": [-0.09, -0.03, 0.06, 0.3], "600 K": [-0.23, -0.11, 0.03, 0.29], "900 K": [-0.4, -0.22, -0.02, 0.28]}, "conductivity_mass_in_electron_masses": {"300 K": [0.49, 0.49, 0.49, 0.53], "600 K": [0.5, 0.5, 0.5, 0.54], "900 K": [0.51, 0.51, 0.52, 0.55]}, "seebeck_mass_in_electron_masses": {"300 K": [1.1, 1.1, 1.1, 1.2], "600 K": [1.1, 1.1, 1.2, 1.2], "900 K": [1.2, 1.2, 1.2, 1.2]}, "highest_power_factor_over_relaxation_time_1e10_W_per_m_K2_s": {"300 K": 10, "600 K": 30, "900 K": 53}, "doping_at_that_power_factor_per_cm3": {"300 K": 1e+20, "600 K": 3e+20, "900 K": 5e+20}, "seebeck_coefficient_at_that_power_factor_microvolt_per_K": {"300 K": -133, "600 K": -128, "900 K": -136}, "gap_of_these_bands_eV": 3.06}, "structure": {"cell": {"a": 4.072, "c": 16.019}, "sites": [["Cs", "2c", "1/3", "2/3", 0.25], ["Tb", "2a", 0, 0, 0], ["S", "4f", "1/3", "2/3", 0.5921]], "relaxed_in": "r²SCAN+rVV10", "starting_structure": "a calculated one from the Materials Project"}, "ground_state": {"method": "r²SCAN+rVV10", "program": "our DFT code", "energy_above_hull_meV_per_atom": 0, "magnetic_order_without_4f_moments": "none"}, "notes_on_the_results": {"notes": ["The bands are r²SCAN's, corrected by a fit to HSE06's own levels at 58 k-points. Near the edges the fit misses a point that is left out of it by about 1 meV, on average.", "The bands have a gap of 3.06 eV, against a gap of 2.52 eV in r²SCAN. The 4f electrons of Tb are held in the core. That leaves out their moments, which would scatter the carriers, and their levels, which may lie in the gap and trap them.", "These bands leave out spin–orbit coupling, which our DFT code can't give with the PAW files that we made to hold 4f in the core. It would change the coefficient wherever it splits or moves a band's edge. In VASP's r²SCAN, the bands have a gap of 2.49 eV with it, and a gap of 2.55 eV without.", "The sums count the calculated bands' states within 1.2 eV of the band edges, with BoltzTraP2's limit on the Fermi function's argument (fd._FD_XMAX) set to 60. For the second set, our script finds the mean squared velocity at each energy in bins of 0.005 meV, on up to eight randomly shifted k-meshes.", "BoltzTraP2 interpolated the bands from 170 k-points that symmetry leaves distinct, and misses further points near the edges by about 6 meV. The crystal's lattice planes lie up to 16.0 Å apart, so each k-point near a band edge was put on a line of 12 across the zone, at right angles to those planes. As a check, the sums were repeated with lines of half as many, and with a Fourier series that is smoother from one line to the next, each time with other random shifts. That changes the given tables of Seebeck coefficients and conductivities by 5% or less, with a coefficient's size taken as at least 86 μV/K and at most 500."]}, "run_times": {"this_property": ["Our DFT code, r²SCAN single point, 2 runs (8 atoms): 6 s (72 k-points) and 9 s (243 k-points) on 4 vCPUs (Intel Xeon).", "Our DFT code, r²SCAN single point with band energies, 6 runs (8 atoms, 72 k-points): from 7 s (bands at 8 k-points) to 19 s (bands at 47 k-points) on 4 vCPUs (Intel Xeon), summing to 68 s.", "Gaussian-process model of a hybrid's correction to the bands, 3 runs: 2 s each on 4 vCPUs (AMD EPYC), summing to 6 s.", "Our DFT code, HSE06 single point with band energies, 2 runs (8 atoms, 50 k-points, light settings): 2.9 min (bands at 20 k-points) and 5.1 min (bands at 28 k-points) on 16 vCPUs (Intel Xeon).", "Our DFT code, r²SCAN single point with band energies (8 atoms, 72 k-points, bands at 109 k-points): 15 s on 16 vCPUs (Intel Xeon).", "BoltzTraP2, band interpolation and Boltzmann transport, 3 runs (8 atoms, 8 bands): from 17 s (170 irreducible k-points) to 19 s (119 irreducible k-points) on 4 vCPUs (AMD EPYC), summing to 54 s.", "Together these used 2.4 vCPU-hours."]}}